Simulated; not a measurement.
{"formula": "RhPt3Sb4", "space_group": "P2/m", "property": "Mössbauer parameters", "of": {"nucleus": "121Sb"}, "method": {"name": "r²SCAN", "program": "dft", "known_error": "In our tests its isomer shifts missed 16 measured ones by 0.5 mm/s on average, and its quadrupole couplings missed 83 measured ones of various elements, three of them Sb's, by 10% in the median."}, "notes": ["The parameters are for atoms at rest. Velocities are for the γ ray of 37.13 keV. The coupling is eQVzz, for the ground level's tabulated quadrupole moment Q of −543 mb (Stone, IAEA, INDC(NDS)-0833, 2021). A site's number counts its element's sites in the structure's order.", "The isomer shift is against InSb, from the density at the nucleus by a straight line that is fitted to the measured shifts of 16 sites. In our tests that line put InSb itself at +0.47 mm/s, and not at zero. How well it ranks similar crystals hasn't been tested.", "Spin–orbit coupling is left out, which can move the gradients at and beside Pt and Sb. In our tests it moved some heavy elements' by next to nothing, and Bi's in Bi₂Se₃ by over half."], "structure": {"cell": {"a": 5.532, "b": 4.125, "c": 7.151, "beta": 90.15}, "sites": [["Rh", "1a", 0, 0, 0], ["Pt", "1d", 0.5, 0, 0], ["Pt", "1f", 0, 0.5, 0.5], ["Pt", "1h", 0.5, 0.5, 0.5], ["Sb", "2m", 0.2472, 0, 0.3286], ["Sb", "2n", 0.243, 0.5, 0.838]], "relaxed_in": "r²SCAN", "starting_structure": "a guess, made by putting other elements into another crystal's structure, and relaxing or resizing it with learned potentials"}, "values": {"sites": {"Sb1": {"isomer_shift_mm_per_s": -0.11, "quadrupole_coupling_mm_per_s": 2.81, "Vzz_1e21_V_per_m2": -6.4, "asymmetry": 0.14, "Vzz_axis": "at 14° to its shortest bond (to Rh)"}, "Sb2": {"isomer_shift_mm_per_s": 0.06, "quadrupole_coupling_mm_per_s": 2.9, "Vzz_1e21_V_per_m2": -6.61, "asymmetry": 0.72, "Vzz_axis": "along b"}}, "mean_isomer_shift_mm_per_s": -0.03}, "ground_state": {"method": "r²SCAN", "program": "dft", "energy_above_hull_meV_per_atom": 10, "magnetic_order": "none"}, "notes_on_the_results": {"notes": ["By Löwdin's projections, Sb1's valence shell holds 1.71 s and 3.25 p electrons, of which the p orbital along the axis of Vzz holds 1.11 electrons, and the two across it 1.07 each on average; Sb2's valence shell holds 1.69 s and 3.25 p electrons, of which the p orbital along the axis of Vzz holds 1.11 electrons, and the two across it 1.07 each on average. These counts move charge from anions to cations, so they compare only between sites with like neighbours, and to about 0.03 electron. In our tests an imbalance of under 0.2 electron followed the gradient poorly. In a few test crystals an s electron was worth about −19 mm/s of shift, and a p electron +1."]}, "run_times": {"this_property": ["r²SCAN single point with electric field gradients, 2 runs (8 atoms): 15 s (1,134 k-points) and 33 s (2,376 k-points) on 16 vCPUs (AMD EPYC).", "r²SCAN single point (8 atoms, 540 k-points): 16 s on 16 vCPUs (AMD EPYC).", "Together these used 17 vCPU-minutes."]}}